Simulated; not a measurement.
{"formula": "C17H13NO", "space_group": "P-1", "property": "effective masses", "method": {"name": "r²SCAN+rVV10 without spin–orbit coupling or phonons, as the bare bands' conductivity masses, averaged over each edge's carriers at 300 K", "program": "The DFT code and BoltzTraP2 26.3.1"}, "notes": ["A carrier's mass is the harmonic mean over directions.", "The distance to the next band is the least at one k-point, among the states within 0.1 eV of the edge.", "Values are capped at 50 mₑ. A heavier mass is only rough, and the interpolation's noise can make it far too light.", "Coordinates of k are in the reciprocal axes of the conventional cell.", "The remaining notes are on the crystal's structure and ground state.", "In a crystal of molecules, the gap in r²SCAN+rVV10 was typically 35 to 45% narrower than by G₀W₀ in our tests."], "caution": "Some of these results are doubtful; see the notes after them.", "values": {"electron_mass_mₑ": 4.0, "electron_masses_by_direction_mₑ": {"at 10° from b": 2.1, "at 10° from a": 4.6, "at 5° from the normal to the ab plane": 18}, "electron_density_of_states_mass_mₑ": 4.9, "effective_density_of_conduction_states_at_300_K_per_cm3": 2.7e+20, "conduction_bottom_at": "zone-boundary point k = (0.5, 0, 0)", "distance_to_the_next_conduction_band_eV": 0.3, "hole_mass_mₑ": 8.3, "hole_masses_by_direction_mₑ": {"at 5° from a": 3.7, "at 20° from [011]": 14, "at 17° from [11−1]": "over 50"}, "hole_density_of_states_mass_mₑ": 8.7, "effective_density_of_valence_states_at_300_K_per_cm3": 6.4e+20, "valence_top_at": "zone-boundary point k = (0.5, 0, 0.5)", "distance_to_the_next_valence_band_eV": 0.12}, "structure": {"cell": {"a": 7.455, "b": 8.826, "c": 9.43, "alpha": 94.23, "beta": 86.3, "gamma": 108.41}, "sites": [["C", "2i", 0.0878, 0.2644, 0.518], ["C", "2i", 0.104, 0.1665, 0.3993], ["C", "2i", 0.1921, 0.4261, 0.5228], ["C", "2i", 0.2217, 0.7037, 0.119], ["C", "2i", 0.2213, 0.2284, 0.2818], ["C", "2i", 0.2286, 0.1215, 0.1558], ["C", "2i", 0.2382, 0.8688, 0.0799], ["C", "2i", 0.2203, 0.3256, 0.9944], ["C", "2i", 0.2502, 0.1735, 0.0174], ["C", "2i", 0.2785, 0.9125, 0.9355], ["C", "2i", 0.2826, 0.0684, 0.9025], ["C", "2i", 0.3138, 0.4882, 0.4083], ["C", "2i", 0.3096, 0.8044, 0.826], ["C", "2i", 0.3295, 0.3904, 0.2889], ["C", "2i", 0.3149, 0.1099, 0.7593], ["C", "2i", 0.3446, 0.8498, 0.6879], ["C", "2i", 0.3459, 0.0026, 0.6549], ["H", "2i", 0.0222, 0.0414, 0.3933], ["H", "2i", 0.0067, 0.7859, 0.3929], ["H", "2i", 0.1138, 0.6136, 0.0585], ["H", "2i", 0.1798, 0.5019, 0.6163], ["H", "2i", 0.1863, 0.692, 0.2321], ["H", "2i", 0.1347, 0.3646, 0.0811], ["H", "2i", 0.3546, 0.6776, 0.0945], ["H", "2i", 0.3054, 0.6854, 0.8512], ["H", "2i", 0.3149, 0.2269, 0.7328], ["H", "2i", 0.4005, 0.6127, 0.412], ["H", "2i", 0.37, 0.7672, 0.6042], ["H", "2i", 0.3671, 0.0355, 0.545], ["H", "2i", 0.4314, 0.4396, 0.2036], ["O", "2i", 0.2736, 0.406, 0.8905], ["N", "2i", 0.2161, 0.9698, 0.1842]], "relaxed_in": "r²SCAN+rVV10", "starting_structure": "a measured one from the Crystallography Open Database"}, "ground_state": {"method": "r²SCAN+rVV10", "program": "dft", "energy_above_hull_meV_per_atom": 187, "magnetic_order": "none"}, "notes_on_the_results": {"notes": ["The valence band comes within 0.02 eV of its top at the zone-boundary point k = (0.5, 0, 0) too.", "Holes, whose edge lies at the zone-boundary point k = (0.5, 0, 0.5): 3.69 mₑ at 5° from a, 13.9 at 20° from [011] and 57 at 17° from [11−1], with a harmonic mean of 8.32. Their band comes within 0.02 eV of that edge at the zone-boundary point k = (0.5, 0, 0), where the gap counts as direct. Their density-of-states mass, with all bands and valleys, is 8.67 mₑ. At the edge's own wavevector, the next band lies 0.31 eV lower. Among the states within 0.1 eV of the edge, that vertical distance falls to about 0.12 eV.", "HSE06 puts a band edge in another valley, so the masses may differ from these.", "The remaining notes are on the crystal's structure and ground state.", "Its volume ends 9% smaller and its cell's a ends 12% shorter than in the measured structure from which it began. The calculation leaves out thermal and zero-point expansion."], "on_the_method": {"known_error": "We have no test on crystals of molecules or on bands as narrow as its electrons' and holes', whose masses depend strongly on the functional, and whose real carriers often hop as small polarons."}}, "run_times": {"this_property": ["r²SCAN+rVV10 single point with band energies, 6 runs (64 atoms, 3×3×3 k-mesh): from 12 s (bands at 2 k-points) to 2.2 min (bands at 320 k-points) on 16 vCPUs, summing to 5.5 min.", "BoltzTraP2, band interpolation and Boltzmann transport (64 atoms, 6 bands, 485 irreducible k-points): 6 s on 4 vCPUs (AMD EPYC).", "Together these used 88 vCPU-minutes."]}}